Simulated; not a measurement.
{"material": "P6₃/mmc Ti₃SiC₂(0001) on Fm-3m CoSi₂(110)", "family": "joints between two conductors", "design": {"substrate": "CoSi2", "film": "Ti3SiC2", "fit": 1}, "method": "One abrupt interface between two stoichiometric slabs in vacuum, at 0 K, with the film strained to the substrate. Indices are on the axes of each space group's standard setting. Each crystal was relaxed beforehand in r²SCAN+rVV10 in VASP. The learned potential PET-MAD ranked its faces and endings, and with D3 chose the arrangement, and but for magnetic metals and some other magnets set the film's thinning and inner displacements and each slab's far face, which DFT holds as they are. r²SCAN+rVV10 in our DFT code (PAW, 480 eV, dipole correction) relaxed up to 6 Å on each side of the interface, and the same atoms of each slab alone, for up to three pairs of endings. The values are those of the pair with the highest work of separation less the cost of its two cuts, which is the potential's less what the bare slabs gain in DFT.", "check_against_measurements": {"summary": "The works were compared with published values for 30 pairs. The 6 pairs of solid elements, whose values rest on estimated surface energies, were 0.27 J/m² off (root mean square), but the 24 of a metal on a carbide, nitride or boride, mostly measured as liquid drops and then raised by 28% (the median by which the solid metals' calculated surface energies exceed their liquids' measured surface tensions), were 1.3 J/m² too high on average, and their differences hardly beat predicting none (1.15 against 1.26 J/m²). The work functions of 41 faces, nearly all of elements, were 0.31 eV off, and 0.11 eV too low on average. Works between other compounds, and the distance, are unchecked. About a fifth of the library was added after this comparison: most of its magnets, ordered alloys and semimetals, every crystal of over 24 atoms, and those with Pr, Nd or a noble gas.", "properties": {"work of separation": {"bar": "missed, with an error in a change of 1.18 J/m², against a bar of 0.45 and 1.44 for predicting no change", "least_change_taken_as_resolved": "1.45 J/m²"}, "contact potential": {"bar": "missed, with an error in a change of 0.41 eV, against a bar of 0.30 and 0.82 for predicting no change", "least_change_taken_as_resolved": "0.45 eV"}}}, "warnings": ["Nothing tests how far the two crystals would react in time, or whether this interface could be grown. Other faces, endings or oxygen contents can give very different values."], "substrate": {"formula": "CoSi2", "space_group": "Fm-3m", "lattice_lengths_A": [5.308, 5.308, 5.308], "face": "(110)", "cells_in_the_ending": 1, "outer_planes_before_relaxing": "CoSi₂, CoSi₂ at 1.9 Å", "on_the_relaxed_bare_face": "each element's outermost atom lies at a depth of 0.0 Å for Co and 0.1 Å for Si", "bare_work_function_eV": 5.02}, "film": {"formula": "Ti3SiC2", "space_group": "P6_3/mmc", "lattice_lengths_A": [3.066, 3.066, 17.651], "face": "(0001)", "cells_in_the_ending": 1, "outer_planes_before_relaxing": "Ti, C at 1.1 Å, Ti at 2.4 Å", "on_the_relaxed_bare_face": "each element's outermost atom lies at a depth of 0.0 Å for Ti, 1.0 Å for C and 6.8 Å for Si", "note": "The lattice lengths are the unstrained crystal's, and the bare levels the strained film's.", "bare_work_function_eV": 4.84}, "fit": "10 cells of Ti₃SiC₂(0001) on 4 of CoSi₂(110), with [1-100] along [001], in 79.7 Å² and 204 atoms; the film is strained by −0.1% and −2.1% in the plane and +0.7% along its normal", "values": {"work_of_separation_J_per_m2": 4.82, "shortest_distance_across_A": 2.31, "contact_potential_eV": -0.18}, "standard_errors": {}, "definitions": {"work_of_separation_J_per_m2": "The energy to part the interface into two relaxed slabs, with the film still strained.", "shortest_distance_across_A": "The shortest distance between an atom of the substrate and one of the film.", "contact_potential_eV": "The film's work function less the substrate's, on the bare faces that join."}, "search": ["the learned potential PET-MAD, with D3's dispersion, relaxed 32 placings of 2 pairs of endings, and has a work of separation of 5.12 J/m² for this one", "CoSi₂ ends, before relaxing and in one cell of its face, in CoSi₂, CoSi₂ at 1.9 Å", "Ti₃SiC₂ ends, before relaxing and in one cell of its face, in Ti, C at 1.1 Å, Ti at 2.4 Å"], "other_endings": ["in the same DFT with Ti₃SiC₂ ending in Si, Ti at 2.0 Å, which ranks 1.16 J/m² behind: contact potential −0.11 eV and work of separation 3.44 J/m², with a bare work function of 4.91 eV for Ti₃SiC₂ and Si–Si nearest across (its joined cell's furthest atom, of Si, moved 0.78 Å; less sure, for a rearranged bare slab)"], "bonding": "shortest distance across 2.31 Å (Ti–Co, the film's atom first); contacts within 1.17 times their covalent radii and 0.7 Å of both atoms' shortest: Ti–Co 7.5 per nm² at 2.31–2.77 Å, Ti–Si 22.6 per nm² at 2.62–2.96 Å", "structure": {"cell_A": [[0.0, 5.308, 0.0], [-15.013, 0.0, 0.0], [0.0, 0.0, 43.2]], "symbols": "Co Si Si Co Si Si Co Si Si Co Si Si Co Si Si Co Si Si Co Si Si Co Si Si Co Si Si Co Si Si Co Si Si Co Si Si Co Si Si Co Si Si Co Si Si Co Si Si Co Si Si Co Si Si Co Si Si Co Si Si Co Si Si Co Si Si Co Si Si Co Si Si Co Si Si Co Si Si Co Si Si Co Si Si Si Ti C Ti C Ti Si Ti C Ti C Ti Si Ti C Ti C Ti Si Ti C Ti C Ti Si Ti C Ti C Ti Si Ti C Ti C Ti Si Ti C Ti C Ti Si Ti C Ti C Ti Si Ti C Ti C Ti Si Ti C Ti C Ti Si Ti C Ti C Ti Si Ti C Ti C Ti Si Ti C Ti C Ti Si Ti C Ti C Ti Si Ti C Ti C Ti Si Ti C Ti C Ti Si Ti C Ti C Ti Si Ti C Ti C Ti Si Ti C Ti C Ti Si Ti C Ti C Ti", "substrate_atoms": 84, "positions_from_the_learned_potential_A": [[-11.26, 0.0, 7.01], [-9.39, 1.28, 7.07], [-9.39, 4.03, 7.07], [-9.38, 2.66, 8.88], [-11.26, 3.99, 8.85], [-11.26, 1.32, 8.85], [-11.26, 0.0, 10.72], [-9.38, 1.33, 10.75], [-9.38, 3.99, 10.75], [-9.38, 2.65, 12.6], [-11.26, 3.98, 12.6], [-11.26, 1.33, 12.6], [-11.28, 5.3, 14.49], [-9.39, 1.31, 14.45], [-9.39, 3.99, 14.45], [-9.35, 2.65, 16.3], [-11.25, 3.94, 16.33], [-11.24, 1.32, 16.36], [-11.09, 5.25, 18.19], [-9.28, 1.35, 18.14], [-9.22, 3.91, 18.18], [-7.51, 0.0, 7.01], [-5.63, 1.28, 7.07], [-5.63, 4.03, 7.07], [-5.63, 2.66, 8.88], [-7.51, 3.99, 8.85], [-7.51, 1.32, 8.85], [-7.51, 0.0, 10.72], [-5.63, 1.33, 10.75], [-5.63, 3.99, 10.75], [-5.63, 2.65, 12.6], [-7.51, 3.98, 12.6], [-7.51, 1.33, 12.6], [-7.52, 0.0, 14.45], [-5.63, 1.31, 14.43], [-5.63, 4.01, 14.42], [-5.63, 2.67, 16.25], [-7.48, 4.01, 16.31], [-7.48, 1.31, 16.31], [-7.41, 0.02, 18.23], [-5.62, 1.41, 18.1], [-5.62, 3.9, 18.16], [-3.76, 0.0, 7.01], [-1.88, 1.28, 7.07], [-1.88, 4.03, 7.07], [-1.88, 2.66, 8.88], [-3.75, 3.99, 8.85], [-3.75, 1.32, 8.85], [-3.76, 0.0, 10.72], [-1.88, 1.33, 10.75], [-1.88, 3.99, 10.75], [-1.88, 2.65, 12.6], [-3.75, 3.98, 12.6], [-3.75, 1.33, 12.6], [-3.75, 0.0, 14.45], [-1.86, 1.31, 14.45], [-1.87, 3.99, 14.45], [-1.91, 2.65, 16.3], [-3.77, 4.01, 16.31], [-3.77, 1.31, 16.31], [-3.84, 0.02, 18.23], [-1.97, 1.35, 18.14], [-2.02, 3.92, 18.18], [-0.0, 0.0, 7.01], [-13.14, 1.28, 7.07], [-13.14, 4.03, 7.07], [-13.14, 2.66, 8.88], [-0.0, 3.99, 8.85], [-15.01, 1.32, 8.85], [-0.0, 0.0, 10.72], [-13.14, 1.33, 10.75], [-13.14, 3.99, 10.75], [-13.14, 2.65, 12.6], [0.0, 3.98, 12.6], [0.0, 1.33, 12.6], [-15.0, 5.3, 14.49], [-13.14, 1.33, 14.48], [-13.14, 3.95, 14.5], [-13.13, 2.61, 16.42], [-0.0, 3.94, 16.33], [-0.02, 1.32, 16.35], [-0.16, 5.26, 18.19], [-13.13, 1.23, 18.27], [-13.13, 4.01, 18.23], [-2.62, 3.58, 36.19], [-2.62, 0.03, 34.08], [-4.12, 4.45, 32.94], [-2.62, 3.56, 31.66], [-2.62, 0.02, 30.37], [-4.12, 4.44, 29.25], [-2.62, 3.55, 27.21], [-4.12, 4.44, 25.17], [-2.63, 0.02, 24.06], [-2.64, 3.56, 22.75], [-4.11, 4.44, 21.45], [-2.56, 0.03, 20.37], [-5.62, 3.58, 36.19], [-5.62, 0.03, 34.08], [-7.12, 4.45, 32.94], [-5.62, 3.56, 31.66], [-5.62, 0.02, 30.37], [-7.12, 4.44, 29.25], [-5.62, 3.55, 27.21], [-7.12, 4.44, 25.17], [-5.62, 0.02, 24.05], [-5.62, 3.55, 22.72], [-7.14, 4.44, 21.45], [-5.62, 0.03, 20.35], [-4.12, 0.93, 36.19], [-4.12, 2.68, 34.08], [-5.62, 1.79, 32.94], [-4.12, 0.91, 31.66], [-4.12, 2.67, 30.37], [-5.62, 1.79, 29.25], [-4.12, 0.89, 27.21], [-5.62, 1.79, 25.17], [-4.13, 2.67, 24.05], [-4.13, 0.92, 22.73], [-5.62, 1.82, 21.41], [-4.1, 2.7, 20.24], [-8.62, 3.58, 36.19], [-8.63, 0.03, 34.08], [-10.13, 4.45, 32.94], [-8.63, 3.56, 31.66], [-8.63, 0.02, 30.37], [-10.13, 4.44, 29.25], [-8.63, 3.55, 27.21], [-10.13, 4.44, 25.17], [-8.62, 0.02, 24.06], [-8.61, 3.56, 22.75], [-10.15, 4.44, 21.51], [-8.69, 0.03, 20.37], [-7.12, 0.93, 36.19], [-7.12, 2.68, 34.08], [-8.63, 1.79, 32.94], [-7.12, 0.91, 31.66], [-7.12, 2.67, 30.37], [-8.63, 1.79, 29.25], [-7.12, 0.89, 27.21], [-8.63, 1.79, 25.17], [-7.12, 2.67, 24.05], [-7.12, 0.92, 22.73], [-8.63, 1.81, 21.45], [-7.14, 2.7, 20.24], [-11.63, 3.58, 36.19], [-11.63, 0.03, 34.08], [-13.13, 4.45, 32.94], [-11.63, 3.56, 31.66], [-11.63, 0.02, 30.37], [-13.13, 4.44, 29.25], [-11.63, 3.55, 27.21], [-13.13, 4.44, 25.17], [-11.62, 0.02, 24.08], [-11.62, 3.56, 22.8], [-13.13, 4.44, 21.57], [-11.69, 0.03, 20.43], [-10.12, 0.93, 36.19], [-10.13, 2.68, 34.08], [-11.63, 1.79, 32.94], [-10.13, 0.91, 31.66], [-10.13, 2.67, 30.37], [-11.63, 1.79, 29.25], [-10.13, 0.89, 27.21], [-11.63, 1.79, 25.17], [-10.12, 2.67, 24.07], [-10.12, 0.91, 22.78], [-11.62, 1.79, 21.51], [-10.14, 2.69, 20.39], [-14.63, 3.58, 36.19], [-14.63, 0.03, 34.08], [-1.12, 4.45, 32.94], [-14.63, 3.56, 31.66], [-14.63, 0.02, 30.37], [-1.12, 4.44, 29.25], [-14.63, 3.55, 27.21], [-1.12, 4.44, 25.17], [-14.64, 0.02, 24.08], [-14.64, 3.56, 22.8], [-1.1, 4.44, 21.51], [-14.57, 0.03, 20.43], [-13.13, 0.93, 36.19], [-13.13, 2.68, 34.08], [-14.63, 1.79, 32.94], [-13.13, 0.91, 31.66], [-13.13, 2.67, 30.37], [-14.63, 1.79, 29.25], [-13.13, 0.89, 27.21], [-14.63, 1.79, 25.17], [-13.13, 2.67, 24.08], [-13.13, 0.9, 22.81], [-14.64, 1.79, 21.51], [-13.13, 2.67, 20.49], [-1.12, 0.93, 36.19], [-1.12, 2.68, 34.08], [-2.62, 1.79, 32.94], [-1.12, 0.91, 31.66], [-1.12, 2.67, 30.37], [-2.62, 1.79, 29.25], [-1.12, 0.89, 27.21], [-2.62, 1.79, 25.17], [-1.13, 2.67, 24.07], [-1.13, 0.91, 22.78], [-2.62, 1.81, 21.45], [-1.11, 2.69, 20.38]], "relaxed_positions_A": [[-11.26, 0.0, 7.01], [-9.39, 1.28, 7.07], [-9.39, 4.03, 7.07], [-9.38, 2.66, 8.88], [-11.26, 3.99, 8.85], [-11.26, 1.32, 8.85], [-11.26, 0.0, 10.72], [-9.38, 1.33, 10.75], [-9.38, 3.99, 10.75], [-9.38, 2.65, 12.6], [-11.26, 3.98, 12.6], [-11.26, 1.33, 12.6], [-11.27, 5.3, 14.5], [-9.39, 1.32, 14.48], [-9.38, 3.98, 14.47], [-9.35, 2.65, 16.34], [-11.26, 3.94, 16.34], [-11.24, 1.3, 16.38], [-11.12, 5.22, 18.24], [-9.32, 1.34, 18.19], [-9.23, 3.92, 18.22], [-7.51, 0.0, 7.01], [-5.63, 1.28, 7.07], [-5.63, 4.03, 7.07], [-5.63, 2.66, 8.88], [-7.51, 3.99, 8.85], [-7.51, 1.32, 8.85], [-7.51, 0.0, 10.72], [-5.63, 1.33, 10.75], [-5.63, 3.99, 10.75], [-5.63, 2.65, 12.6], [-7.51, 3.98, 12.6], [-7.51, 1.33, 12.6], [-7.52, 0.01, 14.46], [-5.63, 1.33, 14.46], [-5.63, 3.99, 14.45], [-5.63, 2.67, 16.31], [-7.49, 4.02, 16.35], [-7.48, 1.31, 16.34], [-7.42, 0.03, 18.29], [-5.63, 1.41, 18.15], [-5.63, 3.93, 18.19], [-3.76, 0.0, 7.01], [-1.88, 1.28, 7.07], [-1.88, 4.03, 7.07], [-1.88, 2.66, 8.88], [-3.75, 3.99, 8.85], [-3.75, 1.32, 8.85], [-3.76, 0.0, 10.72], [-1.88, 1.33, 10.75], [-1.88, 3.99, 10.75], [-1.88, 2.65, 12.6], [-3.75, 3.98, 12.6], [-3.75, 1.33, 12.6], [-3.74, 0.01, 14.46], [-1.86, 1.32, 14.48], [-1.88, 3.98, 14.47], [-1.91, 2.65, 16.34], [-3.77, 4.02, 16.35], [-3.77, 1.31, 16.34], [-3.84, 0.03, 18.29], [-1.94, 1.35, 18.19], [-2.02, 3.92, 18.22], [-0.0, 0.0, 7.01], [-13.14, 1.28, 7.07], [-13.14, 4.03, 7.07], [-13.14, 2.66, 8.88], [-0.0, 3.99, 8.85], [-15.01, 1.32, 8.85], [-0.0, 0.0, 10.72], [-13.14, 1.33, 10.75], [-13.14, 3.99, 10.75], [-13.14, 2.65, 12.6], [0.0, 3.98, 12.6], [0.0, 1.33, 12.6], [-15.0, 5.3, 14.5], [-13.14, 1.32, 14.48], [-13.14, 3.95, 14.5], [-13.14, 2.61, 16.38], [0.0, 3.94, 16.34], [-0.02, 1.3, 16.38], [-0.13, 5.23, 18.24], [-13.13, 1.28, 18.29], [-13.14, 3.95, 18.22], [-2.62, 3.62, 36.23], [-2.62, 0.07, 34.11], [-4.12, 4.48, 32.98], [-2.62, 3.6, 31.7], [-2.62, 0.06, 30.4], [-4.12, 4.48, 29.29], [-2.62, 3.58, 27.25], [-4.12, 4.48, 25.21], [-2.63, 0.06, 24.09], [-2.63, 3.59, 22.8], [-4.11, 4.47, 21.5], [-2.57, 0.05, 20.42], [-5.62, 3.62, 36.23], [-5.62, 0.07, 34.11], [-7.13, 4.48, 32.98], [-5.62, 3.6, 31.7], [-5.62, 0.06, 30.4], [-7.13, 4.48, 29.29], [-5.62, 3.58, 27.25], [-7.13, 4.48, 25.21], [-5.62, 0.06, 24.08], [-5.62, 3.59, 22.78], [-7.14, 4.47, 21.5], [-5.62, 0.05, 20.39], [-4.12, 0.97, 36.23], [-4.12, 2.72, 34.11], [-5.62, 1.83, 32.98], [-4.12, 0.94, 31.7], [-4.12, 2.71, 30.4], [-5.62, 1.82, 29.29], [-4.12, 0.93, 27.25], [-5.62, 1.82, 25.21], [-4.13, 2.71, 24.08], [-4.13, 0.95, 22.78], [-5.62, 1.84, 21.45], [-4.11, 2.73, 20.31], [-8.62, 3.62, 36.23], [-8.63, 0.07, 34.11], [-10.13, 4.48, 32.98], [-8.63, 3.6, 31.7], [-8.63, 0.06, 30.4], [-10.13, 4.48, 29.29], [-8.63, 3.58, 27.25], [-10.13, 4.48, 25.21], [-8.62, 0.06, 24.09], [-8.62, 3.59, 22.8], [-10.15, 4.48, 21.55], [-8.68, 0.05, 20.42], [-7.12, 0.97, 36.23], [-7.13, 2.72, 34.11], [-8.63, 1.83, 32.98], [-7.13, 0.94, 31.7], [-7.13, 2.71, 30.4], [-8.63, 1.82, 29.29], [-7.12, 0.93, 27.25], [-8.63, 1.82, 25.21], [-7.12, 2.71, 24.08], [-7.12, 0.95, 22.78], [-8.64, 1.84, 21.49], [-7.14, 2.73, 20.31], [-11.63, 3.62, 36.23], [-11.63, 0.07, 34.11], [-13.13, 4.48, 32.98], [-11.63, 3.6, 31.7], [-11.63, 0.06, 30.4], [-13.13, 4.48, 29.29], [-11.63, 3.58, 27.25], [-13.13, 4.48, 25.21], [-11.62, 0.06, 24.11], [-11.62, 3.6, 22.85], [-13.13, 4.48, 21.59], [-11.67, 0.07, 20.48], [-10.12, 0.97, 36.23], [-10.13, 2.72, 34.11], [-11.63, 1.83, 32.98], [-10.13, 0.94, 31.7], [-10.13, 2.71, 30.4], [-11.63, 1.82, 29.29], [-10.13, 0.93, 27.25], [-11.63, 1.82, 25.21], [-10.12, 2.71, 24.1], [-10.12, 0.94, 22.83], [-11.63, 1.83, 21.55], [-10.15, 2.73, 20.43], [-14.63, 3.62, 36.23], [-14.63, 0.07, 34.11], [-1.12, 4.48, 32.98], [-14.63, 3.6, 31.7], [-14.63, 0.06, 30.4], [-1.12, 4.48, 29.29], [-14.63, 3.58, 27.25], [-1.12, 4.48, 25.21], [-14.64, 0.06, 24.11], [-14.64, 3.6, 22.85], [-1.1, 4.48, 21.55], [-14.59, 0.07, 20.48], [-13.13, 0.97, 36.23], [-13.13, 2.72, 34.11], [-14.63, 1.83, 32.98], [-13.13, 0.94, 31.7], [-13.13, 2.71, 30.4], [-14.63, 1.82, 29.29], [-13.13, 0.93, 27.25], [-14.63, 1.82, 25.21], [-13.13, 2.71, 24.11], [-13.13, 0.94, 22.86], [-14.64, 1.83, 21.55], [-13.13, 2.71, 20.53], [-1.12, 0.97, 36.23], [-1.12, 2.72, 34.11], [-2.62, 1.83, 32.98], [-1.12, 0.94, 31.7], [-1.12, 2.71, 30.4], [-2.62, 1.82, 29.29], [-1.12, 0.93, 27.25], [-2.62, 1.82, 25.21], [-1.13, 2.71, 24.1], [-1.13, 0.94, 22.82], [-2.61, 1.84, 21.49], [-1.09, 2.73, 20.43]], "largest_force_eV_per_A": 0.041}, "run_times": ["structure search with the learned potential PET-MAD and D3 (204 atoms): 430 s on 16 vCPUs (AMD EPYC).", "r²SCAN+rVV10 relaxation of a slab in our DFT code, 5 runs (84 to 204 atoms): 66 to 2,048 s each on 16 vCPUs (AMD EPYC, Intel Xeon).", "r²SCAN+rVV10 single point of a slab in our DFT code, 5 runs (84 to 204 atoms): 33 to 439 s each on 16 vCPUs (AMD EPYC, Intel Xeon)."]}